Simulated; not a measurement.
{"formula": "SrAgScTe3", "space_group": "P2_1/m", "property": "band gap under pressure", "method": {"name": "r²SCAN+rVV10, from cells of slightly less and more volume with the shape and atoms relaxed, at 0 K", "program": "dft", "known_error": "In our tests of r²SCAN on nine mostly stiff crystals without moments, the gap's dE/d ln V was on average 1.0 eV from the measured one and its dE/dP 7 meV per GPa, though a soft crystal's error per GPa can be many times that."}, "notes": ["The slopes leave out spin–orbit coupling, which can change them.", "The remaining notes are on the crystal's structure and ground state.", "r²SCAN+rVV10 puts Cu's and Ag's filled d levels too high, so such a compound's gap is typically 0.6 to 1.1 eV too narrow, and can close.", "With spin–orbit coupling a gap in r²SCAN+rVV10 is usually too narrow, so it needn't be nearer the real one than the gap without."], "caution": "Some of these results are doubtful; see the notes after them.", "values": {"gap_slope_with_pressure_meV_per_GPa": -44.9, "gap_slope_with_log_volume_eV": 1.78, "least_direct_gap_slope_with_log_volume_eV": 0.92, "hydrostatic_bulk_modulus_GPa": 39.6}, "structure": {"cell": {"a": 8.539, "b": 4.307, "c": 9.882, "beta": 104.96}, "sites": [["Ag", "2e", 0.0809, 0.25, 0.0857], ["Sr", "2e", 0.207, 0.25, 0.7598], ["Sc", "2e", 0.6791, 0.25, 0.6645], ["Te", "2e", 0.0971, 0.25, 0.371], ["Te", "2e", 0.5616, 0.25, 0.3548], ["Te", "2e", 0.7252, 0.25, 0.968]], "relaxed_in": "r²SCAN+rVV10", "starting_structure": "a calculated one from the Alexandria database"}, "ground_state": {"method": "r²SCAN+rVV10", "program": "dft", "energy_above_hull_meV_per_atom": 0, "band_gap_eV": 0.59, "band_gap_with_spin_orbit_eV": 0.43, "magnetic_order": "none"}, "notes_on_the_results": {"notes": ["With 2% less and more volume (steps of 0.02 in ln V), and the shape and atoms relaxed, the pressure changes by +0.82 and −0.76 GPa, which is a bulk modulus of 39.6 GPa. Each 1% of volume changes a by 0.67%, b by 0.24% and c by 0.06%, and the angles too.", "The r²SCAN+rVV10 gap changes by −37 meV when squeezed and by +34 meV when stretched, so dE/d ln V is 1.78 eV and dE/dP is −44.9 meV per GPa.", "The least direct gap changes by −19 meV when squeezed and by +18 meV when stretched, so its dE/d ln V is 0.92 eV and its dE/dP is −23.2 meV per GPa.", "A slope of under 1 eV in the volume is within the method's error, so even its sign is unsure."]}, "run_times": {"this_property": ["r²SCAN+rVV10 relaxation in a fixed cell, 9 runs (12 atoms, 120 k-points): from 15 s (3 steps) to 54 s (5 steps) on 16 vCPUs (Intel Xeon), summing to 4.3 min.", "r²SCAN+rVV10 single point with band energies, 3 runs (12 atoms, 72 k-points): from 9 s (bands at 46 k-points) to 14 s (bands at 58 k-points) on 16 vCPUs (Intel Xeon), summing to 34 s.", "Together these used 77 vCPU-minutes."]}}